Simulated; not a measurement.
{"formula": "Cs3Sc2CrTe6", "space_group": "C2/m", "property": "Bader charges", "method": {"name": "r²SCAN+rVV10, with Bader's analysis of the density", "program": "our DFT code", "known_error": "In our tests on over 100 crystals, our DFT code's and VASP's mean charges of an element differed by 0.01 e in the median, and by about 0.3 e at most, in perchlorates, where our DFT code's match a calculation with all the electrons."}, "notes": ["A Bader charge is not an oxidation state: in a salt it's usually smaller, and in an alloy it also counts how the atoms share the space.", "Our own script averages the atoms' charges, and gives any maximum of the density on a bond between two like atoms of a non-metal or metalloid to those atoms.", "The values leave out spin–orbit coupling.", "The remaining notes are on the crystal's structure and ground state.", "Without a U, the gap in r²SCAN+rVV10 of a compound with moments on an open d shell can be several times too narrow.", "With spin–orbit coupling a gap in r²SCAN+rVV10 is usually too narrow, so it needn't be nearer the real one than the gap without.", "r²SCAN+rVV10 can choose the wrong magnetic order, or give one to a crystal that really has none."], "caution": "The crystal's structure or ground state is in some doubt; see the notes after the results.", "values": {"mean_charges_e": {"Cs": 0.74, "Sc": 1.72, "Cr": 1.09, "Te": -1.12}, "mean_basin_volumes_Å3": {"Cs": 37.9, "Sc": 12.1, "Cr": 13.0, "Te": 43.7}}, "structure": {"cell": {"a": 7.384, "b": 12.795, "c": 9.081, "beta": 105.75}, "sites": [["Cs", "2a", 0, 0, 0], ["Cs", "4g", 0, 0.3273, 0], ["Sc", "4h", 0, 0.1661, 0.5], ["Cr", "2d", 0, 0.5, 0.5], ["Te", "4i", 0.2399, 0, 0.6793], ["Te", "8j", 0.2187, 0.34, 0.6764]], "relaxed_in": "r²SCAN+rVV10", "starting_structure": "a calculated one from the Alexandria database"}, "ground_state": {"method": "r²SCAN+rVV10", "program": "our DFT code", "energy_above_hull_meV_per_atom": 21, "magnetic_order": "ferromagnetic", "kind_of_order_is_decided_in_this_method": false}, "notes_on_the_results": {"notes": ["The remaining notes are on the crystal's structure and ground state.", "The magnetic order is undecided, since the lowest states are too close to rank with confidence.", "The gap depends on the order: in r²SCAN+rVV10 and on the same k-points, another state, with opposed spins and no net moment, has a gap that is 0.10 eV wider."]}, "run_times": {"this_property": ["Our DFT code, r²SCAN+rVV10 single point with Bader charges (12 atoms, 100 k-points, spin-polarised): 50 s on 16 vCPUs (Intel Xeon)."]}}